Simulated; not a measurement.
{"film": "amorphous In–Ga–Zn oxide (In:Ga:Zn = 1:1:2)", "defect": "an added O₂ molecule", "series": "O₂ molecules in amorphous In–Ga–Zn oxide (In:Ga:Zn = 1:1:2), from site to site", "method": "Plane-wave PAW DFT in our DFT code, at the one k-point (¼, ¼, ¼) and at the film's own fixed lattice. r²SCAN found the structures, with the middle of a smooth cutoff at 330 eV in the searches and then at 540 eV. HSE06, DD-PBE0 and HISS are single points at those structures, at 510 eV. DD-PBE0 has 1/ε∞ = 0.28 of exact exchange, by the film's calculated ε∞, and HISS is a double range-separated hybrid. An even number of electrons was relaxed without spin, and then tested for a lower magnetic state in r²SCAN, but not in the hybrids. \"HSE06, relaxed\" is no single point, but has each structure converged again in HSE06. At each charge DFT relaxed starting structures about the site. Where a first round of those gave a form of the wanted sort, with an even number of electrons, a learned potential proposed more. The lowest form of that sort was taken, which needn't be the lowest in the cell. Where hops were searched, it then settled, step by step, into any lower minimum that it reaches with its charge kept, either over less than 0.2 eV or, if that minimum is no hop away, by a way no higher than its lowest hop. The film wasn't annealed about it. The two added O stay bonded: as a molecule at 0, a superoxide at −1 and a peroxide at −2. Unlike other even forms, the molecule was relaxed with spin, as a triplet, and has to keep at least 1.4 of its spin of 2 on its own atoms. Two separate added O may lie lower, and so may the charge −4, as two oxide ions. The first starts lay within about 3.5 Å of the chosen O, and were followed wherever they relaxed to. No dispersion correction was added, which would lower a molecule's energy in the film. Its turning and rattling are treated as harmonic vibrations, which is crude in a wide void. A formation energy has the Fermi level at the same method's conduction edge, counts O from ½O₂ at rest, and has Kumagai and Oba's correction for a charge's images. A level (q/q′) is the Fermi level at which those charges' lowest forms tie. Unless they say otherwise, levels are counted from the same method's conduction edge in the perfect cell, with its atoms at rest, so a positive one is in the band. The valence edge is that cell's highest filled level, and a level under it means that the holes would rather be in the band. Two charges' forms may lie at different places, and what is calculated from both then includes the energy of that move. The edges are from a 2×2×2 mesh through Γ. Electrons that spread over more than a quarter of the atoms are the band's, and give no value. Atoms' charges and spins, lengths and harmonic wavenumbers are r²SCAN's, the last with all but the defect's own atoms held. A free energy adds the ideal gases, those atoms' modes and an O₂'s spin states, less the chosen O's three modes for each O of the film that those atoms include or replace, and no other change in the film's vibrations or edges. To see whether the glass itself had relaxed, each of r²SCAN's forms was undone and relaxed, which can miss a gain. A form one hop away wasn't, and may include one. It's the end of a hop that was recorded, and others may end lower. In, Ga and Zn count as bonded to O, F or N within 2.65, 2.35 and 2.5 Å, and to Cl within 0.35 more. Two anions are bonded within 2.1 Å, or 2.3 with Cl. A metal's count of O leaves out an added O₂. Its bond to O is broken or made if it passes that length by 0.15 Å on both sides. Coordinates are in Å from the middle of the defect's anions, or from the O that has most of a lone hole, as are a form's distances to the chosen site and to other forms. The film's change leaves out any atom that is added or taken out, with its bonds.", "film's_making": "The film is modelled by 8 cubic, periodic and stoichiometric cells of 162 atoms, with no surface and no hydrogen of their own. A learned potential cooled each from a melt, at 30 K/ps from 1,900 to 700 K, at no pressure. Most compositions were cooled more slowly, but those like this one then tend to crystallise. r²SCAN relaxed the cells to zero pressure, though a cube keeps a shear stress of about 1 GPa, and aged them: it put a vacancy (neutral, and +2) or a proton at each O, or a hydride beside each metal atom, relaxed, undid that and relaxed again, and kept any form that was over 0.04 eV lower with no O–O or metal–metal bond. A wider search can still find lower ones. A sputtered or ALD film isn't made so, and its structure may differ.", "known_errors": "At 30 sites of ten such defects in three compositions, r²SCAN's search was repeated with up to twice the starts and other random shakes. Of their 55 forms, 51 kept their energy within 0.05 eV. The other four differed by 0.3 to 0.5 eV (20 to 35% of r²SCAN's mean gap), two each way, so a search can miss a lower form. In cells four times as large, relaxed again in r²SCAN at the lower cutoff and with no new search, 55 formation energies moved by 0.13 eV, and 39 levels by 0.12 (root mean squares; both about 9% of that gap). Those of charged added O, of two holes and of two trapped electrons moved by up to 0.5. At the same structures, 16 r²SCAN levels differed in VASP by 0.04 eV, and 47 formation energies by 0.08 (root mean squares; 3 and 6% of that gap). From each method's conduction edge, 27 two-electron levels of added O, and of N, F or Cl in an O's place, lay on average 0.60 eV higher in r²SCAN than in the RPA with G₀W₀'s edge, and 0.42 higher in HSE06 (20 and 14% of G₀W₀'s gap). DD-PBE0's and HISS's differed from the RPA's by 2 and 4% of it (root mean squares).", "lab_check": "No energy or level of this defect in an amorphous film was compared with a measurement, so those and their trends with composition are unchecked. We found no sound measured energy of a peroxide of In, Ga or Zn. In crystals, the enthalpies of making Li₂O₂, SrO₂ and BaO₂ from their metals' oxides and O₂ were compared with measured ones, at 298 K and with r²SCAN's harmonic modes. HSE06's were too high by 0.29 eV for each added O (a root mean square; 49% of their size), which misses our bar of 0.2 eV, DD-PBE0's by 49%, HISS's by 41% and r²SCAN's by 27%. HSE06's changes between metals were off by 17% of the measured changes, within our bar of 50%. HSE06's gap of amorphous InGaZnO₄ is 21% under measured ones, and DD-PBE0's and HISS's are 8 to 9% over.", "cell": {"atoms": "In18 Ga18 Zn36 O90", "side_Å": 12.83, "film's_density_g/cm³": 5.67}, "site": "cell 5, site 123, an O that was chosen beside its cell's widest void", "cell's_gap_eV": {"r²SCAN": 1.43, "HSE06": 2.56, "DD-PBE0": 3.55, "HISS": 3.47, "HSE06, relaxed": 2.6}, "calculated_static_permittivity_in_the_correction": 11.5, "charges": [{"charge": "0", "starting_structures": "28", "it_is": "a triplet O₂ molecule", "bonds": ["O–O at 1.209 Å"], "its_anions": [{"atom": "O", "its_metals_(and_how_many_O_each_has)": "none", "Bader_charge_e": 0.0, "spin": 0.98}, {"atom": "O", "its_metals_(and_how_many_O_each_has)": "none", "Bader_charge_e": -0.09, "spin": 0.89}], "from_the_chosen_site_Å": 2.89, "film's_change": {"furthest_move": "O by 0.11 Å"}, "its_own_atoms'_wavenumbers_cm⁻¹": [1558, 182, 136, 130, 108, 58], "formation_energy_eV": {"r²SCAN": 0.12, "HSE06": 0.47, "DD-PBE0": 0.45, "HISS": 0.37, "HSE06, relaxed": 0.46}, "to_add_for_a_free_energy_eV": {"against": "0.2 bar of O₂", "100 °C": 0.59, "250 °C": 0.8}}, {"charge": "−1", "starting_structures": "14", "it_is": "a superoxide ion", "bonds": ["O–O at 1.318 Å"], "its_anions": [{"atom": "O", "its_metals_(and_how_many_O_each_has)": "In at 2.26 Å (5 O)", "Bader_charge_e": -0.38, "spin": 0.48}, {"atom": "O", "its_metals_(and_how_many_O_each_has)": "Zn at 2.13 Å (4 O), Zn at 2.48 Å (4 O)", "Bader_charge_e": -0.4, "spin": 0.46}], "from_the_chosen_site_Å": 3.85, "film's_change": {"furthest_move": "Zn by 0.77 Å", "move_over_0.5_Å": "1 Zn and 2 O", "bonds_broken": "1 Zn–O", "bonds_made": "1 Zn–O"}, "its_own_atoms'_wavenumbers_cm⁻¹": [1204, 405, 300, 188, 170, 126], "highest_filled_Kohn–Sham_level,_where_it's_over_the_valence_edge_and_lies_at_the_defect,_from_the_conduction_edge_eV": {"r²SCAN": -0.55, "HSE06": -1.77, "DD-PBE0": -2.78, "HISS": -2.81, "HSE06, relaxed": -1.65}, "formation_energy_eV": {"r²SCAN": 0.0, "HSE06": 0.18, "DD-PBE0": -0.26, "HISS": -0.33, "HSE06, relaxed": 0.15}, "of_which_the_images'_correction_in_r²SCAN_eV": 0.09, "to_add_for_a_free_energy_eV": {"against": "0.2 bar of O₂", "100 °C": 0.69}}, {"charge": "−2", "starting_structures": "40", "it_is": "a peroxide ion", "bonds": ["O–O at 1.492 Å"], "its_anions": [{"atom": "O", "its_metals_(and_how_many_O_each_has)": "Zn at 1.98 Å (3 O), Zn at 1.99 Å (3 O)", "Bader_charge_e": -0.66}, {"atom": "O", "its_metals_(and_how_many_O_each_has)": "In at 2.15 Å (5 O), In at 2.24 Å (5 O)", "Bader_charge_e": -0.74}], "from_the_chosen_site_Å": 3.31, "film's_change": {"furthest_move": "O by 0.99 Å", "move_over_0.5_Å": "3 O and 2 Zn", "bonds_broken": "3 Zn–O", "bonds_made": "1 Zn–O"}, "its_own_atoms'_wavenumbers_cm⁻¹": [877, 482, 414, 351, 321, 201], "highest_filled_Kohn–Sham_level,_where_it's_over_the_valence_edge_and_lies_at_the_defect,_from_the_conduction_edge_eV": {"r²SCAN": -0.36, "HSE06": -1.52, "DD-PBE0": -2.52, "HISS": -2.48, "HSE06, relaxed": -1.42}, "formation_energy_eV": {"r²SCAN": -0.17, "HSE06": -0.22, "DD-PBE0": -1.08, "HISS": -1.16, "HSE06, relaxed": -0.28}, "of_which_the_images'_correction_in_r²SCAN_eV": 0.45, "to_add_for_a_free_energy_eV": {"against": "0.2 bar of O₂", "100 °C": 0.77}}], "between_the_charges'_forms_in_r²SCAN_Å": {"0 and −1": 3.2, "0 and −2": 2.8, "−1 and −2": 1.0}, "levels_from_the_conduction_edge_eV": {"(0/−2)": {"r²SCAN": -0.14, "HSE06": -0.35, "DD-PBE0": -0.76, "HISS": -0.77, "HSE06, relaxed": -0.37}, "(0/−1)": {"r²SCAN": -0.12, "HSE06": -0.3, "DD-PBE0": -0.71, "HISS": -0.71, "HSE06, relaxed": -0.31}, "(−1/−2)": {"r²SCAN": -0.17, "HSE06": -0.4, "DD-PBE0": -0.82, "HISS": -0.83, "HSE06, relaxed": -0.42}}, "correlation_energy_U,_the_second_electron's_level_less_the_first's_eV": {"r²SCAN": -0.05, "HSE06": -0.1, "DD-PBE0": -0.11, "HISS": -0.12, "HSE06, relaxed": -0.11}, "stablest_of_these_charges_at_the_conduction_edge,_before_any_hop": {"r²SCAN": "−2", "HSE06": "−2", "DD-PBE0": "−2", "HISS": "−2", "HSE06, relaxed": "−2"}, "those_methods_agree_on_it": true, "note_on_the_runs": "A run of rough relaxations has up to four, with the time of all and the steps of the longest.", "run_times": ["rough r²SCAN relaxations of a search, in our DFT code, 8 runs (162 to 164 atoms): 54 to 1,652 s each on 8 vCPUs (AMD EPYC, Intel Xeon).", "rough r²SCAN relaxations of a search, in our DFT code, 28 runs (162 to 164 atoms): 69 to 2,126 s each on 4 vCPUs (AMD EPYC, Intel Xeon).", "relaxations with a learned potential, and not DFT, 2 runs (164 atoms): 4 s each on one shared H100.", "r²SCAN relaxation and single point, in our DFT code (164 atoms): 295 s on 16 vCPUs (AMD EPYC).", "single points in HSE06, DD-PBE0, HISS, with the search for lower states, in our DFT code, 3 runs (164 atoms): 68 to 189 s each on one H100.", "HSE06 relaxation and single point, in our DFT code, 3 runs (164 atoms): 31 to 73 s each on one H100.", "r²SCAN force constants by finite differences, in our DFT code, 4 runs (162 to 164 atoms): 266 to 1,434 s each on 8 vCPUs (AMD EPYC, Intel Xeon).", "r²SCAN relaxation and single point, in our DFT code, 3 runs (162 to 164 atoms): 205 to 619 s each on 8 vCPUs (AMD EPYC, Intel Xeon).", "the molecule O₂ in each method, in our DFT code (2 atoms): 54 s on one H200.", "single points in HSE06, DD-PBE0, HISS, with the search for lower states, in our DFT code (162 atoms): 36 s on one H200.", "HSE06 relaxation and single point, in our DFT code (162 atoms): 22 s on one H200.", "single points in r²SCAN, HSE06, DD-PBE0, HISS, with the search for lower states, in our DFT code (162 atoms): 134 s on one H200.", "single points in HSE06, with the search for lower states, in our DFT code (162 atoms): 33 s on one H200."]}